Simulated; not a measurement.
{"formula": "SrPdPtBi2", "space_group": "P2_1/m", "property": "orbital make-up of the electronic states", "method": {"name": "r²SCAN+rVV10, with Löwdin's projections of the states", "program": "our DFT code", "known_error": "In our tests on 61 crystals, our DFT code and VASP agreed within 0.05 eV on a centre and 1 point on a share nine times in ten, but another choice of orbitals often changes a share by 10 to 60% of itself, and typically moves a centre by 0.1 eV, or by 0.3 for an early metal's d and 0.7 for a metal's p."}, "notes": ["Our DFT code projects the states on free atoms' orbitals, made orthogonal by Löwdin's method, and our own script averages over energy, so counts and shares are approximate.", "A shell's centre is the mean energy of the middle 80% of its filled states, over all its element's atoms, and its marks are the means around their 10% and 90% points. Its count includes its share of the bonds, so a formally empty shell has one too.", "Energies are from the Fermi level, and states are counted down to −12 eV, or −17 for Bi 6s and Bi 6p. A shell may have gaps between its marks, so its centre is a mean and needn't be a level. Weight in a distant band can pull a mark far out, and the centre too.", "Densities of states are of both spins, and are converged to about 5%, except beside narrow peaks and in dips. Those at the Fermi level are averaged over about 0.1 eV, so beside a steep edge they take in its tail.", "The rest of the states lies in shells that aren't named, such as most elements' outer s, or in no orbital, as between the atoms. Most metals' empty p shells aren't projected on, so their neighbours' counts and shares take in part of that weight.", "The empty d shell of Sr is projected on for the shares, and not for the counts.", "The d shell of Sr is wide enough to take in part of the neighbours' states, so its weight at the Fermi level can be too high.", "These states are calculated without spin–orbit coupling, which would split Bi 6p and Pt 5d."], "values": {"filled_shells": {"Pd 4d": {"electrons_per_atom": 9.5, "centre_eV": -2.9, "lower_mark_eV": -4.3, "upper_mark_eV": -1.5}, "Pt 5d": {"electrons_per_atom": 9.2, "centre_eV": -3.31, "lower_mark_eV": -4.8, "upper_mark_eV": -1.7}, "Bi 6s": {"electrons_per_atom": 1.8, "centre_eV": -11.24, "lower_mark_eV": -12.5, "upper_mark_eV": -5.1}, "Bi 6p": {"electrons_per_atom": 3.6, "centre_eV": -3.29, "lower_mark_eV": -5.6, "upper_mark_eV": -0.6}}, "states_at_the_fermi_level_per_eV_per_atom": 0.43, "mean_states_per_eV_per_atom_in_ranges_from_the_fermi_level": {"−1.5 to 0 eV": 0.56, "−0.3 to 0 eV": 0.48, "0 to 0.3 eV": 0.43, "0 to 1.5 eV": 0.34}, "shares_at_the_fermi_level_percent": {"Bi 6p": 44, "Sr 4d": 15, "Pd 4d": 15, "Pt 5d": 12, "Bi 6s": 4, "the rest": 9}, "states_at_the_fermi_level_per_eV_per_atom_of_its_element": {"Sr 4d": 0.33, "Pd 4d": 0.32, "Pt 5d": 0.27, "Bi 6s": 0.048, "Bi 6p": 0.48}}, "structure": {"cell": {"a": 4.883, "b": 4.779, "c": 10.798, "beta": 91.53}, "sites": [["Sr", "2e", 0.2331, 0.25, 0.2381], ["Pd", "2e", 0.811, 0.25, 0.0006], ["Pt", "2e", 0.2479, 0.25, 0.6285], ["Bi", "2e", 0.2941, 0.25, 0.8786], ["Bi", "2e", 0.7457, 0.25, 0.5027]], "relaxed_in": "r²SCAN+rVV10", "starting_structure": "a calculated one from the Open Quantum Materials Database"}, "ground_state": {"method": "r²SCAN+rVV10", "program": "our DFT code", "energy_above_hull_meV_per_atom": 8, "magnetic_order": "none"}, "notes_on_the_results": {"notes": ["Within 1.5 eV of the Fermi level the density of states, per eV and atom and averaged over about 0.1 eV, is highest (0.70) at −1.40 eV. Within 1.5 eV of the Fermi level it is lowest (0.25) at the upper end of that range."]}, "run_times": {"this_property": ["Our DFT code, r²SCAN+rVV10 single point with density of states, 2 runs (10 atoms, 224 k-points, 1,176-point k-mesh for the density of states): 39 to 40 s each on 16 vCPUs (AMD EPYC).", "Of these, the runs added for the analysis of the shells (methods run: r²SCAN+rVV10) used 10 vCPU-minutes.", "Of these, the runs added for the analysis of the Fermi level (methods run: r²SCAN+rVV10) used 11 vCPU-minutes.", "A calculation may also rest on runs that weren't added for it."]}}